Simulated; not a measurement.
{"formula": "AcTeCl", "space_group": "Pnma", "property": "refractive index and optical absorption", "method": {"name": "r²SCAN+rVV10 by independent particles, moved to HSE06's gap, without excitons, local fields, phonons or spin–orbit coupling", "program": "dft", "known_error": "In our tests on 54 crystals with direct gaps over 1.2 eV, it missed the refractive index measured below the gap by 3% on average, while Abbe numbers were about a quarter too high, and absorption near the edge was often only half the measured."}, "notes": ["If p, d or f levels of Te form a band edge, spin–orbit coupling mixes them, which can brighten a weak or forbidden transition, though not one that parity forbids, and can shrink the spread between polarisations.", "The onsets share the error of HSE06's gap. In our tests on 150 semiconductors to which it gave 1 to 4 eV, HSE06 missed the measured gap by 0.3 eV on average, and was up to about 1 eV too narrow in ionic ones.", "The remaining notes are on the crystal's structure and ground state.", "The gap in r²SCAN+rVV10 is typically 20 to 30% too narrow, by our tests.", "With spin–orbit coupling a gap in r²SCAN+rVV10 is usually too narrow, so it needn't be nearer the real one than the gap without."], "caution": "Some of these results are doubtful; see the notes after them.", "values": {"refractive_index_at_long_wavelengths": 2.5, "electronic_permittivity": 6.25, "refractive_index_at_589_nm": 2.67, "refractive_index_at_589_nm_by_polarisation": {"along a": 2.72, "along b": 2.71, "along c": 2.59}, "birefringence_at_long_wavelengths": 0.088, "birefringence_at_589_nm": 0.13, "abbe_number": null, "onset_of_direct_absorption_at_1_per_μm_eV": 2.7, "onset_above_band_gap_eV": 0.75, "onset_of_direct_absorption_at_10_per_μm_eV": 3.45, "direct_absorption_at_589_nm_per_μm": 0, "efficiency_of_an_ideal_solar_cell_0.5_μm_thick_by_direct_absorption_percent": 7.2}, "structure": {"cell": {"a": 8.169, "b": 4.676, "c": 9.643}, "sites": [["Ac", "4c", 0.2399, 0.25, 0.1294], ["Te", "4c", 0.4614, 0.25, 0.8285], ["Cl", "4c", 0.366, 0.25, 0.4401]], "relaxed_in": "r²SCAN+rVV10", "starting_structure": "a guess, made by putting other elements into another crystal's structure, and relaxing or resizing it with learned potentials"}, "ground_state": {"method": "r²SCAN+rVV10", "program": "dft", "energy_above_hull_meV_per_atom": 0, "magnetic_order": "none"}, "notes_on_the_results": {"notes": ["Every transition is moved up by 0.35 eV, which makes the least direct gap 1.94 eV, as in HSE06. That is also its band gap.", "The transition across r²SCAN+rVV10's least direct gap, at Γ, is forbidden or nearly so: its Kane energy 2|p|²/m is under 0.01 eV. The first transition at that point whose mean Kane energy is 1 eV or more lies 1.10 eV higher.", "Direct absorption that is under 1 per μm, but can still matter in a thick piece, begins at the least direct gap of 1.94 eV.", "Some polarisation reaches 1 per μm at 2.62 eV, and at 3.31 eV all of them do, a spread of 0.69 eV. By axis, it is first reached at 2.62 eV along a, 2.84 eV along b and 3.31 eV along c.", "Up to 9 eV, the mean ε₂, smoothed by 0.1 eV, has a peak of 12 at 5.4 eV.", "The mean index rises by 0.1742 from 656 to 486 nm, for an Abbe number of 9.6, which doesn't count, since the crystal absorbs at or near those wavelengths.", "Sunlight (AM1.5G) offers 15.9 mA/cm² above the band gap of 1.94 eV, of which a film 500 nm thick on a mirror, with no reflection at its front, absorbs 4.8. With only the radiative loss of a perfect absorber with that gap, a film's efficiency would be 7.2%.", "Spin–orbit coupling, which is left out, narrows the least direct gap by 0.24 eV, and may move the onsets by as much."]}, "run_times": {"this_property": ["HSE06 single point with band energies (12 atoms, 45 k-points, bands at 3 k-points): 53 s on 32 vCPUs (Intel Xeon).", "r²SCAN+rVV10 single point with independent-particle optics, 2 runs (12 atoms, 54 k-points): 82 s (1 k-point for the optics, 72 empty bands) and 19 min (113 empty bands, k·p interpolation between the k-points) on 4 vCPUs (Intel Xeon).", "Together these used 1.8 vCPU-hours."]}}